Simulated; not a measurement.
{"formula": "Mg5ZnCl12", "space_group": "C2/m", "property": "spin–orbit splittings at the band edges", "method": {"name": "r²SCAN with spin–orbit coupling", "program": "dft", "known_error": "In our tests on 11 semiconductors with no atom heavier than tellurium, r²SCAN's split-off energies were typically 5% under the measured ones (in Carrier and Wei, arXiv:cond-mat/0403409), while its gaps are usually too narrow, and its spin splittings have had only one test against measurement (Sakano et al., arXiv:1205.3005)."}, "notes": ["The bands, and so the gap, were made self-consistent with spin–orbit coupling, with no atom moved.", "The crystal has an inversion, which with time reversal keeps every level twofold, so no band's spins are split.", "The remaining notes are on the crystal's structure and ground state.", "The gap of a halide in r²SCAN+rVV10 is typically 25 to 35% too narrow, by our tests."], "values": {"r²SCAN_gap_without_the_coupling_eV": 5.74, "r²SCAN_gap_with_the_coupling_eV": 5.73, "valence_top_at": "Γ", "conduction_bottom_at": "Γ", "valence_spin_splitting_meV": 0, "valence_spin_splitting_coefficient_α_eV_Å": 0, "conduction_spin_splitting_meV": 0, "conduction_spin_splitting_coefficient_α_eV_Å": 0}, "structure": {"cell": {"a": 6.248, "b": 10.822, "c": 11.846, "beta": 100.13}, "sites": [["Mg", "2a", 0, 0, 0], ["Mg", "4g", 0, 0.3334, 0], ["Mg", "4h", 0, 0.1667, 0.5], ["Zn", "2d", 0, 0.5, 0.5], ["Cl", "4i", 0.2099, 0, 0.6169], ["Cl", "4i", 0.3725, 0, 0.1177], ["Cl", "8j", 0.2035, 0.3355, 0.6169], ["Cl", "8j", 0.1273, 0.1667, 0.8821]], "relaxed_in": "r²SCAN+rVV10", "starting_structure": "a calculated one from the Alexandria database"}, "ground_state": {"method": "r²SCAN+rVV10", "program": "dft", "energy_above_hull_meV_per_atom": 4, "magnetic_order": "none"}, "notes_on_the_results": {"notes": ["Without the coupling, neither edge is a threefold level that lies clear of the other bands, so no split-off energy is given."]}, "run_times": {"this_property": ["r²SCAN single point (18 atoms, 32 k-points): 10 s on 4 vCPUs (Intel Xeon).", "r²SCAN single point (18 atoms, 108 k-points): 9 s on 16 vCPUs (Intel Xeon).", "r²SCAN single point with band energies (18 atoms, 32 k-points, bands at 72 k-points): 14 s on 16 vCPUs (Intel Xeon).", "r²SCAN single point with band energies (18 atoms, 32 k-points, bands at 10 k-points): 10 s on 4 vCPUs (AMD EPYC).", "r²SCAN+SOC single point with band energies (18 atoms, 32 k-points, with a search for the band edges over many further k-points): 11 s on 16 vCPUs (AMD EPYC).", "Together these used 10 vCPU-minutes."]}}